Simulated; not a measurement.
{"formula": "La6IrAg5", "space_group": "Cmmm", "property": "plasma frequency and Fermi velocity", "method": {"name": "r²SCAN", "program": "The DFT code and BoltzTraP2 26.3.1", "known_error": "In our tests on 28 metals, its plasma frequencies missed the measured ones by 13% in the median and were mostly too high, most of all in the magnets Fe and FeSn, at 1.7 and 2.6 times the measured."}, "notes": ["BoltzTraP2 interpolated the bands from 15334 irreducible k-points. The sums over the Fermi surface are at 300 K, without spin–orbit coupling. The plasma frequency is Drude's, unscreened. All electrons are taken to have one mean free path λ, which isn't calculated. Correlations that make electrons heavier are left out."], "values": {"plasma_frequency_eV": 3.46, "rms_fermi_velocity_1e5_m_per_s": 3.75, "resistivity_times_mean_free_path_1e-16_ohm_m2": 16.5, "lowest_plasma_frequency_eV": 2.92, "highest_plasma_frequency_eV": 3.83, "resistivity_times_mean_free_path_along_best_axis_1e-16_ohm_m2": 13.9, "resistivity_times_mean_free_path_along_worst_axis_1e-16_ohm_m2": 21.7}, "structure": {"cell": {"a": 5.283, "b": 16.036, "c": 7.596}, "sites": [["La", "4k", 0, 0, 0.2293], ["La", "8n", 0, 0.3461, 0.2407], ["Ir", "2b", 0.5, 0, 0], ["Ag", "2c", 0.5, 0, 0.5], ["Ag", "4i", 0, 0.1853, 0], ["Ag", "4j", 0, 0.1712, 0.5]], "relaxed_in": "r²SCAN", "starting_structure": "a calculated one from the Alexandria database"}, "ground_state": {"method": "r²SCAN", "program": "dft", "energy_above_hull_meV_per_atom": 24, "magnetic_order": "none"}, "notes_on_the_results": {"notes": ["The plasma frequency is 3.83 eV along a, 3.58 along b and 2.92 along c, with a root mean square of 3.46. On their own k-mesh, these sums have 0.88 states per eV and atom at the Fermi level.", "The resistivity times λ is 13.9 × 10⁻¹⁶ Ω m² along a, 15.6 along b and 21.7 along c, with a harmonic mean of 16.5."]}, "run_times": {"this_property": ["r²SCAN single point with band energies, 38 runs (12 atoms, 144 k-points): from 12 s (bands at 50 k-points) to 89 s (bands at 320 k-points) on 16 vCPUs, summing to 32 min.", "BoltzTraP2, band interpolation and Boltzmann transport, 5 runs (12 atoms, 10 bands): from 3 s (50 irreducible k-points) to 23 s (1,881 irreducible k-points) on 4 vCPUs (AMD EPYC), summing to 40 s.", "BoltzTraP2, band interpolation and Boltzmann transport, 2 runs (12 atoms, 10 bands): 2.5 min (5,484 irreducible k-points) and 14 min (15,334 irreducible k-points) on 32 vCPUs (AMD EPYC).", "Together these used 17 vCPU-hours."]}}